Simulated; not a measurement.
{"formula": "WSe2", "space_group": "P6_3/mmc", "property": "the electronic and static permittivities, Born charges and optical vibrations at Γ", "method": {"name": "the dielectric response, starting from the crystal as relaxed in HSE06", "program": "our DFT code", "run_in": "HSE06", "as_run": ["Our DFT code calculated the response to a field and the vibrations at Γ by perturbation theory in HSE06, for the relaxed crystal."], "by_quantity": ["birefringence: HSE06, of the electrons alone, at long wavelengths; in size", "refractive index: HSE06, of the electrons alone, at long wavelengths"], "in_general": "Perturbation theory gives the electronic permittivity and, except in most magnets, the Born charges. Where it can't take the ground state's functional, another stands in. Harmonic vibrations give the ions' part. Against measurements, r²SCAN's electronic permittivity was typically 5% off (HSE06's 2%), at worst 31% high or 66% low, and the top frequency 3%. Across 120 crystals, r²SCAN's static permittivity was typically 4% off below 20, and 21% above. Our DFT code gives the electrons' response and force constants. A repeat uses VASP. Our own scripts take slopes where runs give only forces or Berry phases, impose symmetry and sum rules, find the modes, and apply Gonze and Lee's formulas."}, "notes": ["Our DFT code calculated the response to a field and the vibrations at Γ by perturbation theory in HSE06, for the relaxed crystal."], "caution": "Some of these results are doubtful; see the notes after them.", "values": {"electronic_permittivity": 9.61, "static_permittivity": 9.8, "refractive_index": 3.1, "birefringence": 1.516, "lowest_optical_vibration_at_Γ_in_cm⁻¹": 7, "highest_vibration_at_Γ_without_the_longitudinal_shift_in_cm⁻¹": 319, "highest_vibration_at_Γ_with_the_longitudinal_shift_in_cm⁻¹": 319}, "structure": {"cell": {"a": 3.287, "c": 14.73}, "sites": [["W", "2c", "1/3", "2/3", 0.25], ["Se", "4f", "1/3", "2/3", 0.6372]], "relaxed_in": "HSE06", "starting_structure": "a measured one from the Crystallography Open Database"}, "notes_on_the_results": {"notes": ["Electronic permittivity ε∞, with the ions held: 12.40 in the plane of a and b and 4.02 along c, with a mean of 9.61. Well below the gap and above the vibrations, the mean gives a refractive index of 3.100, and the birefringence is 1.516, with the lower index for a field along c.", "Born charges in e, as means over directions: W −0.98 (principal values −1.27, −1.27 and −0.40), Se +0.49 (principal values +0.20, +0.64 and +0.64).", "Static permittivity, with the ions free and the cell held: 12.6 in the plane of a and b and 4.04 along c, with a mean of 9.75. Of the 0.14 that the ions add to the mean, 0.14 comes from the vibration at 256 cm⁻¹ (kinetic energy 54% Se and 46% W). The polar vibrations' mean frequency, weighted by what each adds and taken over inverse squares, is 257 cm⁻¹.", "Optical vibrations at Γ, without the longitudinal shift, in cm⁻¹: 7 (×2), 9, 180 (×2), 180 (×2), 256* (×2), 256 (×2), 257, 257, 319*, 319. Those marked * are infrared-active. The lowest one's kinetic energy is 54% W and 46% Se, and the highest one's 54% Se and 46% W. With the field that a long polar wave brings, the highest frequency in any direction is 319 cm⁻¹.", "The lowest frequency is too near zero to tell whether the crystal would distort, since for such a vibration a real one under 20 cm⁻¹ can't be told from an imaginary one."], "on_the_method": {"caveats": ["The lowest frequency is too near zero to tell whether the crystal would distort, since for such a vibration a real one under 20 cm⁻¹ can't be told from an imaginary one."]}}, "run_times": {"this_calculation": ["Our DFT code, HSE06 DFPT Γ-point phonons with their ground state (6 atoms, 128 k-points): 2.7 min on 32 vCPUs (Intel Xeon).", "Our DFT code, HSE06 single point (6 atoms, 54 k-points): 15 s on 16 vCPUs (Intel Xeon).", "Our DFT code, HSE06 DFPT permittivity and Born charges with their ground state (6 atoms, 54 k-points, 1,344-point k-mesh for the field's response in a reduced basis, 16-point k-mesh for the exact exchange in that response): 8.1 min on 32 vCPUs (AMD EPYC).", "Together these used 5.8 vCPU-hours."]}}